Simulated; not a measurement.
{"formula": "Y6BiSb5", "space_group": "C2/m", "property": "Bader charges", "method": {"name": "r²SCAN+rVV10, with Bader's analysis of the density", "program": "our DFT code", "known_error": "In our tests on over 100 crystals, our DFT code's and VASP's mean charges of an element differed by 0.01 e in the median, and by about 0.3 e at most, in perchlorates, where our DFT code's match a calculation with all the electrons."}, "notes": ["A Bader charge is not an oxidation state: in a salt it's usually smaller, and in an alloy it also counts how the atoms share the space.", "Our own script averages the atoms' charges, and gives any maximum of the density on a bond between two like atoms of a non-metal or metalloid to those atoms.", "Electrons between the atoms, as in an electride, count as an atom's unless the density has a maximum there.", "The values leave out spin–orbit coupling."], "structure": {"cell": {"a": 7.595, "b": 13.151, "c": 7.598, "beta": 109.44}, "sites": [["Y", "4i", 0.2528, 0, 0.7488], ["Y", "8j", 0.2477, 0.3317, 0.7481], ["Bi", "2a", 0, 0, 0], ["Sb", "2d", 0, 0.5, 0.5], ["Sb", "4g", 0, 0.3332, 0], ["Sb", "4h", 0, 0.1656, 0.5]], "relaxed_in": "r²SCAN+rVV10", "starting_structure": "a calculated one from the Alexandria database"}, "values": {"mean_charges_e": {"Y": 1.73, "Bi": -1.65, "Sb": -1.75}, "mean_basin_volumes_Å3": {"Y": 16.9, "Bi": 43.5, "Sb": 42.5}}, "ground_state": {"method": "r²SCAN+rVV10", "program": "our DFT code", "energy_above_hull_meV_per_atom": 0, "magnetic_order": "none"}, "run_times": {"this_property": ["Our DFT code, r²SCAN+rVV10 single point with Bader charges (12 atoms, 256 k-points): 21 s on 16 vCPUs (AMD EPYC)."]}}